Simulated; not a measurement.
{"formula": "Y4C7", "space_group": "P2_1/c", "property": "point defect", "of": {"defect": "interstitial H"}, "method": {"name": "r²SCAN supercell at one k-point, searched from several starting structures in PBEsol, corrected for its size, and set against HSE06's band edges, with the energies of the states that are stable or nearly so from a larger supercell of 220 atoms", "program": "VASP 6.6.1, with our DFT code for the band edges and the permittivity, and pydefect 0.10.1 for the correction", "known_error": "Hydrogen's levels were 0.07 eV from measured ones on average in eight semiconductors; formation energies were 0.5 eV off for Schottky and Frenkel pairs, nearly all in halides, and a like calculation of neutral oxygen vacancies was 0.8 eV off; those tests had no larger supercell and no host whose gap r²SCAN closes."}, "notes": ["Charges from +1 to −1 were calculated, in a supercell of 110 atoms whose images lie 11.0 Å apart. There, at one mean-value k-point, away from Γ, VASP relaxed 35 defect structures with PBEsol, and then, with r²SCAN, the best at each charge that the defect held. A relaxation stops, often at its first step in the second functional, once it is predicted to gain under 4 meV more in the first or 8 meV in the second, and that gain is counted. One that runs out of steps may have up to 50 meV left. The size correction (after Kumagai and Oba) uses a static permittivity of 25 to 53 by axis, from our DFT code's perturbation theory with r²SCAN. That functional gives this crystal next to no gap, so the permittivity is a rough one, from a coarse k-mesh that avoids the points of high symmetry."], "caution": "Some of these results are doubtful; see the notes after them.", "values": {"host_band_gap_eV": 0.3, "stable_charges": [1, 0], "transition_levels": [{"charges": "+1/0", "above_valence_band_eV": 0.3, "below_conduction_band_eV": 0.0, "kind": "shallow donor"}], "formation_energy_with_fermi_level_at_valence_band_top_eV": {"+1": -0.24, "0": 0.06}, "formation_energy_with_fermi_level_in_mid_gap_eV": -0.09, "growth_for_these_energies": {"favours_the_defect": "most", "chemical_potentials_from_elements_at_0_K_eV": {"H": -0.71}, "in_equilibrium_with": ["H₂ gas at 1000 K and 1 bar"]}}, "structure": {"cell": {"a": 3.712, "b": 13.71, "c": 6.471, "beta": 104.61}, "sites": [["Y", "4e", 0.0542, 0.1632, 0.1605], ["Y", "4e", 0.3675, 0.0553, 0.7397], ["C", "2a", 0, 0, 0], ["C", "4e", 0.2667, 0.6049, 0.0495], ["C", "4e", 0.3805, 0.6964, 0.0472], ["C", "4e", 0.4674, 0.2162, 0.9237]], "relaxed_in": "r²SCAN", "starting_structure": "a calculated one from the Materials Project"}, "ground_state": {"method": "r²SCAN", "program": "our DFT code", "energy_above_hull_meV_per_atom": 0, "magnetic_order": "none"}, "notes_on_the_results": {"notes": ["Aligned by the mean electrostatic potential, HSE06's valence-band top lies 0.24 eV below r²SCAN's, and its conduction-band bottom 0.01 eV above r²SCAN's, whose gap is 0.05 eV with the supercell's settings. Unless it is said below, a deep level stays put while those edges move, so its depth changes by that edge's shift.", "With r²SCAN, VASP also relaxed the states that are stable or nearly so in a larger supercell, of 220 atoms whose images lie 14.8 Å apart, and corrected them likewise. That changed their energies by −0.03 eV at +1. The results include those changes, while the structures and any other state's energy are the first cell's. Counting from the valence-band top, the first cell alone gave (+1/0) shallow, under 0.01 eV from the conduction-band bottom by a hydrogen-like model.", "The level (+1/0) is shallow: no deeper state of its electron was found by a search that began in PBEsol, and a hydrogen-like model with a calculated band mass of 0.24 free-electron masses binds it by under 0.01 eV.", "At a charge of +1, it has 1 C at 1.13 Å.", "At a charge of −1 at least one starting structure didn't settle, or rearranged the whole cell, and is left out.", "With the Fermi level at the valence-band top, the formation energy is 2.15 eV at a charge of −1. By these runs that charge is never stable, and in a larger cell the defect may not keep it.", "H₂ is taken as no richer than at 1000 K and 1 bar, and all else is at 0 K. With the Fermi level less than 0.24 eV above the valence-band top its energy is below zero, so it would form until it had pushed the Fermi level back.", "Only its likeliest places were calculated, so a lower one may have been missed. With so narrow a gap in r²SCAN the bands are far from parabolic, so the band mass is rough, and so is a shallow level's depth. Only the nearest neighbours are listed, so longer bonds may be left out.", "Another form of this crystal is 4 meV per atom lower, so this one may be unstable to a distortion that this supercell can't hold.", "The remaining notes are on the crystal's structure and ground state.", "The ground state's bands, in r²SCAN, touch or overlap only slightly, and that functional can close a real gap."]}, "run_times": {"this_property": ["Our DFT code, r²SCAN single point (22 atoms, 30 k-points): 10 s on 4 vCPUs (AMD EPYC).", "Our DFT code, r²SCAN single point (22 atoms, 120 k-points): 8 s on 16 vCPUs (AMD EPYC).", "Our DFT code, r²SCAN single point with band energies, 3 runs (22 atoms): from 8 s (72 k-points, bands at 4 k-points) to 21 s (80 k-points, bands at 149 k-points) on 16 vCPUs (AMD EPYC), summing to 39 s.", "Our DFT code, HSE06 single point with band energies, 2 runs (22 atoms, 56 k-points): 4.2 min (bands at 5 k-points) and 4.7 min (bands at 3 k-points) on 16 vCPUs (AMD EPYC).", "Our DFT code, r²SCAN DFPT permittivity and Born charges with their ground state (22 atoms, 24 k-points): 1.9 min on 16 vCPUs (AMD EPYC).", "Our DFT code, r²SCAN DFPT Γ-point phonons with their ground state (22 atoms, 24 k-points): 13 min on 16 vCPUs (AMD EPYC).", "pydefect, finite-size charge corrections, 37 runs: 2 to 4 s each on 4 vCPUs (AMD EPYC), summing to 99 s.", "Its runs, timed or not, include those on the perfect crystal, and any on an element, but not those behind its hull of competing phases."]}}